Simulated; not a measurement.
{"formula": "RbMgF3", "space_group": "Pm-3m", "property": "dielectric response", "method": {"name": "r²SCAN perturbation theory, at 0 K", "program": "dft", "known_error": "In our tests against measurements, in r²SCAN, electronic permittivities of main-group and closed-shell compounds were typically 4% too high (65 crystals), and static ones under 20 were 4% off (85, mostly measured at room temperature)."}, "notes": ["The indices and the reflectance, at normal incidence, hold well below the gap and above the vibrations, and the polarisability is by Clausius and Mossotti's relation.", "Tensors have x along a and y in the plane of a and b, and a Born tensor is that of the atom at its site's listed position, with a row for each direction of the field.", "The listed frequencies are harmonic, at Γ and transverse, with each degenerate set given once. Stability away from Γ wasn't calculated.", "The remaining notes are on the crystal's structure and ground state.", "The gap of a halide in r²SCAN is typically 25 to 35% too narrow, by our tests."], "values": {"static_permittivity": 5.77, "electronic_permittivity": 2.14, "ionic_permittivity": 3.63, "refractive_index": 1.46, "principal_refractive_indices": [1.465, 1.465, 1.465], "birefringence": 0.0, "reflectance_below_the_gap": 0.036, "electronic_polarisability_Å3_per_formula_unit": 4.41, "static_permittivity_tensor": [[5.77, 0, 0], [0, 5.77, 0], [0, 0, 5.77]], "electronic_permittivity_tensor": [[2.14, 0, 0], [0, 2.14, 0], [0, 0, 2.14]], "born_charges_e": [{"site": "Rb", "mean": 1.25}, {"site": "Mg", "mean": 2.07}, {"site": "F", "mean": -1.1, "tensor": [[-1.25, 0, 0], [0, -1.03, 0], [0, 0, -1.03]]}], "infrared_active_frequencies_cm-1": [155, 291, 405], "permittivity_that_each_adds": [1.23, 1.74, 0.66], "other_optical_frequencies_cm-1": [216], "highest_polar_longitudinal_frequency_cm-1": 507}, "structure": {"cell": {"a": 4.06}, "sites": [["Rb", "1a", 0, 0, 0], ["Mg", "1b", 0.5, 0.5, 0.5], ["F", "3c", 0, 0.5, 0.5]], "relaxed_in": "r²SCAN", "starting_structure": "a calculated one from the Materials Project"}, "ground_state": {"method": "r²SCAN", "program": "dft", "energy_above_hull_meV_per_atom": 0, "magnetic_order": "none"}, "notes_on_the_results": {"notes": ["Of the 3.63 that the ions add to the mean permittivity, 1.74 comes from the vibration at 291 cm⁻¹ (kinetic energy 56% F and 44% Mg), 1.23 from that at 155 cm⁻¹ (49% Rb, 37% F and 15% Mg) and 0.66 from that at 405 cm⁻¹ (73% F and 27% Mg). The polar vibrations' mean frequency, weighted by what each adds and taken over inverse squares, is 219 cm⁻¹.", "The lowest optical vibration's kinetic energy is 49% Rb, 37% F and 15% Mg, and the highest one's 73% F and 27% Mg.", "The structure's symmetry forbids piezoelectricity."]}, "run_times": {"this_property": ["r²SCAN DFPT Γ-point phonons, permittivity and Born charges with their ground state (5 atoms, 128 k-points, further k-points of its own for the field's response): 14 s on 4 vCPUs (Intel Xeon)."]}}